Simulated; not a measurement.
{"property": "how strain changes a hop's barrier", "host": "monoclinic ZrO2", "formula": "ZrO2", "defect": "an interstitial Be", "symbol": "Be_i", "method": "Plane-wave PAW DFT, in a supercell of 144 sites with one k-point away from Γ, Gaussian smearing of 0.01 eV and no symmetry, at 0 K and without vibrations, dispersion or spin–orbit coupling. The starts are the lowest form and the highest saddle of the lowest path for long-range travel that a search with elastic bands had found in r²SCAN, without strain and with an older build. r²SCAN relaxed the atoms to 0.005 eV/Å without strain, and to 0.01 at each strain of the series. The saddle, to twice those forces, came from a minimum-mode search that tested its curvature and order once but not its ends, and was mostly followed by relaxations across that mode and our own Newton steps along it. HSE06 and PBEsol each moved the atoms again, without strain. Each method has its own lattice and elastic constants, and its cutoff's middle is 570 eV in r²SCAN, 510 eV in HSE06 and 510 eV in PBEsol. Each relaxed cell was searched for lower electronic states. A strained one starts from the unstrained structure and magnetic order, so another form may come lower under strain. Dipoles come from the stress less the perfect supercell's, averaged over the defect's own symmetry. Charged formation energies have Kumagai and Oba's correction, with r²SCAN's static permittivity and its slope in the strain. Their dipoles take the band edge's own slope, in place of the program's estimated offset. A barrier is a plain difference of energies.", "known_error": "This kind missed its check against measurements. The main methods missed five measured migration volumes, all small, by 93% of their mean size on average. Only one was in a host with a gap, germanium, where r²SCAN has the right sign but over twice the size. No saddle's anisotropy was checked. A migration volume can depend on the supercell's size, mostly in oxides and Ge. In r²SCAN a larger supercell changed 13 of 77 migration volumes by over 10% and 0.5 Å³, with a median of 19% among those. Ten of them were among the 32 in oxides, and two among the five in Ge.", "definitions": "Strain and stress are positive in tension. The conventional cell's a lies along x and its b in the plane of x and y, and tensors are listed as xx, yy, zz, yz, xz and xy. The elastic dipole is minus the formation energy's slope in the strain, with the atoms' chemical potentials fixed. The relaxation volume is that energy's slope in the pressure, where 1 Å³ is 6.24 meV/GPa. It's the crystal's change of volume at a fixed number of sites. An atom's listed neighbours are only its nearest, and may leave out bonds that are over about a tenth longer. A charged defect's values depend on where its electrons go, and have the Fermi level tied to the valence band's top unless they name the conduction band. Where a strain splits either edge, dipoles and slopes take its mean. The barrier is the saddle's energy over the lowest form's, which needn't lie beside it, and leaves out the defect's formation. The migration dipole is the saddle's less the mean over the lowest form's orientations, and a positive migration volume means that pressure raises the barrier. Under biaxial strain the crystal is a film on the named plane with a free face, and under uniaxial stress a bar along the named direction with free sides, both by linear elasticity.", "notes": ["This charge needn't be the stable one at a given Fermi level.", "Without strain, one such path runs only along one line, or any equivalent one, and the search found none as low that spreads further.", "At a volume change of +1.5% in r²SCAN, the saddle may have changed its form, as an atom moved 0.42 Å.", "At a biaxial strain of -2% in r²SCAN, the saddle may have changed its form, as an atom moved 0.43 Å.", "In r²SCAN the migration volume is 2.8 Å³ by the energies at the two pressures, against 4.1 by the stress, so it's unsure or changes quickly with the volume."], "host_crystal": {"space_group": "P2_1/c", "a_b_c_Å": {"r²SCAN": [5.153, 5.225, 5.33], "HSE06": [5.15, 5.197, 5.323], "PBEsol": [5.128, 5.211, 5.296]}, "β_in_r²SCAN_degrees": 99.4, "volume_per_atom_Å3": {"r²SCAN": 11.8, "HSE06": 11.71, "PBEsol": 11.63}, "bulk_modulus_GPa": {"r²SCAN": 176, "HSE06": 203, "PBEsol": 170}, "elastic_constants_in_r²SCAN_GPa": {"C11": 320, "C12": 175, "C13": 88, "C15": 48, "C22": 399, "C23": 166, "C25": -6, "C33": 248, "C35": 9, "C44": 86, "C46": -10, "C55": 89, "C66": 130}, "band_gap_eV": {"r²SCAN": 4.15, "HSE06": 5.3, "PBEsol": 3.59}, "gap_under_pressure_meV_per_GPa": {"r²SCAN": 0.8, "HSE06": -3.6, "PBEsol": 6.0}}, "lowest_form": {"charge": 2, "net_spin_μB": 0, "structure_in_r²SCAN": {"point_group_within_0.1_Å": "1", "in_words": "One Be lies between the sites, with 4 O at 1.57 to 1.71 Å. The host's other largest moves are O by 0.35 Å and O by 0.31 Å.", "nearest_atoms_Å": ["Be 0.00 0.00 0.00", "O -0.64 -1.34 0.50", "O -1.21 1.00 -0.28", "O 0.91 0.63 1.29", "O 1.23 0.43 -1.10"]}, "Bader_charges_and_volumes_in_r²SCAN": "Be +1.74 e and 1.4 Å³; the perfect host's O -1.34 e and 12.7 Å³; the perfect host's Zr +2.69 e and 10.0 Å³", "elastic_dipole_eV": {"r²SCAN": [-4.4, 12.9, 2.0, 1.1, 0.7, -1.3], "HSE06": [-3.1, 12.9, 5.5, 1.2, 0.4, -1.3], "PBEsol": [-4.9, 12.4, 1.0, 0.9, 1.1, -1.5]}, "relaxation_volume_Å3": {"r²SCAN": -0.7, "HSE06": 2.3, "PBEsol": -1.5}, "relaxation_volume_with_the_Fermi_level_at_the_conduction_band_Å3": {"r²SCAN": -0.4, "HSE06": 1.1, "PBEsol": 0.4}}, "saddle": {"charge": 2, "net_spin_μB": 0, "structure_in_r²SCAN": {"point_group_within_0.1_Å": "1", "in_words": "One Be lies between the sites, with 3 O at 1.51 to 1.55 Å.", "nearest_atoms_Å": ["Be 0.00 0.00 0.00", "O 0.57 0.33 1.36", "O 0.94 -0.51 -1.07", "O -1.54 -0.01 -0.18"]}, "Bader_charges_and_volumes_in_r²SCAN": "Be +1.73 e and 1.4 Å³", "elastic_dipole_eV": {"r²SCAN": [-1.2, 13.2, 7.1, 3.6, -0.3, -5.9], "HSE06": [-0.1, 12.6, 9.6, 3.5, -1.1, -5.9], "PBEsol": [-2.1, 12.8, 5.1, 3.6, 0.3, -5.5]}, "relaxation_volume_Å3": {"r²SCAN": 3.4, "HSE06": 5.0, "PBEsol": 2.0}, "relaxation_volume_with_the_Fermi_level_at_the_conduction_band_Å3": {"r²SCAN": 3.7, "HSE06": 3.8, "PBEsol": 3.9}}, "hop": {"largest_moves_between_its_ends": "Be by (0.3, 1.0, -0.9) Å", "barrier_eV": {"r²SCAN": 0.57, "HSE06": 0.57, "PBEsol": 0.6}, "migration_dipole_eV": {"r²SCAN": [3.3, 0.2, 5.1, 3.6, -1.0, -5.9], "HSE06": [3.0, -0.3, 4.1, 3.5, -1.5, -5.9], "PBEsol": [2.7, 0.4, 4.2, 3.6, -0.7, -5.5]}, "migration_volume_Å3": {"r²SCAN": 4.1, "HSE06": 2.7, "PBEsol": 3.5}, "slopes_of_the_barrier": {"meV_per_%_of_biaxial_strain": {"(0 0 1)": {"r²SCAN": 13, "HSE06": 6, "PBEsol": 7}}, "meV_per_%_of_strain_under_uniaxial_stress": {"[1 0 0]": {"r²SCAN": -35, "HSE06": -33, "PBEsol": -27}}}, "classical_rates_with_an_assumed_prefactor_of_1e13_per_s": {"at_400_°C": {"log10_of_hops_per_s": {"r²SCAN": 8.7, "HSE06": 8.7, "PBEsol": 8.5}, "factor_at_1_GPa_of_pressure": {"r²SCAN": 0.64, "HSE06": 0.75, "PBEsol": 0.69}, "range_of_the_methods_in_decades": 0.2}}}, "agreement_of_the_methods": "Each of the defect's volumes and slopes has 3 methods. Of the 7 that aren't close to zero, they differ on the sign of 2 (the volume of the lowest form and the volume of the lowest form at the conduction band), and their range is a median 54% of the largest size.", "series_in_r²SCAN": {"hydrostatic_pressure": {"volume_change_%": [-1.5, 0.0, 1.5], "pressure_GPa": [2.44, 0.0, -2.84], "lowest_form": {"mean_distance_from_Be_to_its_4_nearest_O_Å": [1.636, 1.642, 1.648]}, "saddle": {"mean_distance_from_Be_to_its_3_nearest_O_Å": [1.526, 1.525, 1.565]}, "barrier_eV": [0.638, 0.573, 0.546]}, "biaxial_strain_on_(0 0 1)": {"strain_%": [-2.0, -1.0, 0.0, 1.0, 2.0], "stress_GPa": [-7.99, -4.03, 0.0, 3.92, 7.67], "volume_change_per_unit_strain": 0.99, "lowest_form": {"mean_distance_from_Be_to_its_4_nearest_O_Å": [1.64, 1.641, 1.642, 1.644, 1.645]}, "saddle": {"mean_distance_from_Be_to_its_3_nearest_O_Å": [1.557, 1.521, 1.525, 1.529, 1.534]}, "barrier_eV": [0.566, 0.556, 0.573, 0.583, 0.586]}, "uniaxial_stress_along_[1 0 0]": {"strain_%": [-1.0, 0.0, 1.0], "stress_GPa": [-2.08, 0.0, 2.22], "volume_change_per_unit_strain": 0.52, "lowest_form": {"mean_distance_from_Be_to_its_4_nearest_O_Å": [1.638, 1.642, 1.645]}, "saddle": {"mean_distance_from_Be_to_its_3_nearest_O_Å": [1.524, 1.525, 1.525]}, "barrier_eV": [0.605, 0.573, 0.537]}}, "run_times": ["r²SCAN relaxation and search for lower states of the perfect supercell, in the DFT code (144 atoms): 147 s on 8 vCPUs (AMD EPYC).", "r²SCAN relaxation and search for lower states, in the DFT code (145 atoms): 261 s on 8 vCPUs (AMD EPYC).", "r²SCAN relaxations and searches for lower states under strain of the perfect supercell, in the DFT code, 3 runs (144 atoms): 333 to 593 s each on 8 vCPUs (AMD EPYC).", "r²SCAN relaxations and searches for lower states under strain, in the DFT code (145 atoms): 2,434 s on 8 vCPUs (Intel Xeon).", "r²SCAN saddle search and search for lower states, in the DFT code (145 atoms): 759 s on 8 vCPUs (AMD EPYC).", "r²SCAN saddle searches and searches for lower states under strain, in the DFT code (145 atoms): 4,360 s on 8 vCPUs (AMD EPYC).", "HSE06 relaxation and search for lower states of the perfect supercell, in the DFT code (144 atoms): 37 s on one H200.", "HSE06 relaxation and search for lower states, in the DFT code (145 atoms): 32 s on one H100.", "HSE06 saddle search and search for lower states, in the DFT code (145 atoms): 55 s on one H100.", "PBEsol relaxation and search for lower states of the perfect supercell, in the DFT code (144 atoms): 89 s on 8 vCPUs (AMD EPYC).", "PBEsol relaxation and search for lower states, in the DFT code (145 atoms): 159 s on 8 vCPUs (AMD EPYC).", "PBEsol saddle search and search for lower states, in the DFT code (145 atoms): 166 s on 8 vCPUs (AMD EPYC)."]}